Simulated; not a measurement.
{"formula": "FeS2", "space_group": "Pnnm", "property": "point defect", "of": {"defect": "O on S's site"}, "method": {"name": "HSE06 supercell at one k-point, with the atoms held where r²SCAN left them after a search in PBEsol, and corrected for its size", "program": "VASP 6.6.1, with our DFT code for the band gap and the permittivities, our DFT code for the step to the valence-band top, and pydefect 0.10.1 for the correction", "known_error": "This sort of defect wasn't checked systematically, but donors' levels deeper than 0.1 eV were 0.3 eV from measured ones on average, and anion vacancies' 0.5 eV. Any check of this hybrid's levels against measurement, here or in the notes, used r²SCAN's step from the supercell's highest filled level to the valence-band top. None was repeated with the hybrid's own step, which is used here. That step is calculated in our DFT code, and is taken to be the same in VASP."}, "notes": ["Charges from +2 to −2 were calculated, in a supercell of 60 atoms whose images lie 9.7 Å apart. There, at one mean-value k-point, away from Γ, VASP relaxed 16 defect structures with PBEsol, and then, with r²SCAN, the best at each charge that the defect held. A relaxation stops, often at its first step in the second functional, once it is predicted to gain under 4 meV more in the first or 8 meV in the second, and that gain is counted. One that runs out of steps may have up to 50 meV left. The size correction (after Kumagai and Oba) uses a static permittivity of 16 to 20 by axis.", "An electron that might trap itself beside it wasn't sought. Only the nearest neighbours are listed, so longer bonds may be left out.", "HSE06 may make the gap of a non-magnetic compound of Fe far too wide, as it does pyrite's by over 1 eV, so levels may lie nearer one edge or both than is given.", "The remaining notes are on the crystal's structure and ground state.", "The gap in r²SCAN is typically 20 to 30% too narrow, by our tests."], "caution": "Some of these results are doubtful; see the notes after them.", "structure": {"cell": {"a": 4.431, "b": 5.401, "c": 3.379}, "sites": [["Fe", "2a", 0, 0, 0], ["S", "4g", 0.201, 0.3778, 0]], "relaxed_in": "r²SCAN", "starting_structure": "a measured one from the Crystallography Open Database"}, "values": {"host_band_gap_eV": 2.24, "stable_charges": [0], "transition_levels": []}, "ground_state": {"method": "r²SCAN", "program": "our DFT code", "energy_above_hull_meV_per_atom": 0, "magnetic_order": "none"}, "notes_on_the_results": {"notes": ["VASP then ran HSE06 on four of the defect's structures and on the perfect cell, with the atoms held. Those are the states that were stable in r²SCAN or might become so, and the hybrid hasn't tested any other charge. The valence-band top is the perfect cell's highest level, moved by HSE06's own step from its k-point to the true top, and the gap of 2.2 eV is HSE06's by our DFT code. The step from the perfect cell's highest filled level to the valence-band top is 0.39 eV, by two HSE06 runs in our DFT code on r²SCAN's structures: the perfect supercell at its one k-point, and the crystal's own cell on a k-mesh. Having only one k-point shifts that level, usually downwards through the exact exchange, and counting the step from it cancels that error.", "The defect is neutral at every Fermi level, with no level found in the gap. No positive state was found to be stable in the gap (though the crossing (+1/0) lies only 0.14 eV inside the valence band). No negative state was found to be stable in the gap (though the crossing (0/−1) lies only 0.06 eV inside the conduction band).", "Counting from the valence-band top, the study from r²SCAN's energies, in the same gap, has (+1/0) at 0.39 eV; (0/−1) at 1.74 eV; (−1/−2) at 2.01 eV.", "At a charge of 0, it has 1 S at 1.71 Å and 3 Fe at 2.27 to 2.38 Å, where S had 1 S at 2.22 Å and 3 Fe at 2.24 Å, and lies 0.3 Å off the site.", "At a charge of +1, HSE06 leaves a force of 1.4 eV/Å, net of any in the perfect cell, on an atom of a localised state that misses being stable by 0.14 eV, so that state might gain up to some tenths of an eV by relaxing."]}, "run_times": {"this_property": ["Our DFT code, r²SCAN single point (6 atoms, 120 k-points): 3 s on 4 vCPUs (Intel Xeon 6975P-C).", "Our DFT code, HSE06 single point with band energies (6 atoms, 250 k-points, bands at 10 k-points): 1.9 min on 16 vCPUs (Intel Xeon).", "Our DFT code, r²SCAN single point with band energies (6 atoms, 324 k-points, bands at 4 k-points): 12 s on 4 vCPUs (AMD EPYC 7R43).", "Our DFT code, r²SCAN DFPT Γ-point phonons, permittivity and Born charges with their ground state (6 atoms, 200 k-points, further k-points of its own for the field's response): 47 s on 4 vCPUs (Intel Xeon Platinum 8275CL).", "pydefect, finite-size charge corrections, 20 runs: 2 to 4 s each on 4 vCPUs, summing to 46 s.", "Our DFT code, HSE06 single point of the perfect supercell for the step to the valence-band top (60 atoms, 1 k-point): 15 s on 16 vCPUs (Intel Xeon).", "Our DFT code, HSE06 single point with band edges for the step to the valence-band top (6 atoms, 240 k-points): 13 s on 16 vCPUs (Intel Xeon).", "Its runs, timed or not, include those on the perfect crystal, and the semilocal search for the defect's structures."]}}